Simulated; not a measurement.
{"formula": "VRhPdCu", "space_group": "P4mm", "property": "relaxed structure and formation energy", "method": {"name": "r²SCAN", "program": "dft", "known_error": "On magnetic metals in our tests, it missed measured formation enthalpies by 0.08 eV per atom and volumes by 2% on average. Its competing phases and elements may have used any of our builds. Put on one zero, their energies agreed within 0.13 meV per atom in nine of ten, but about one magnetic run in fifty ended in another state."}, "notes": ["A learned potential took the relaxation's first steps, and DFT finished it. No distortion of lower symmetry was looked for, except any that an order of spins or orbitals brings, so the crystal may be unstable against one.", "The hull is built from a list of measured and predicted phases of these elements, in the same method. Most of those were relaxed by a learned potential and then loosely by DFT, which in a few left the potential's cell as it was.", "In our tests the cohesive energies of 22 transition metals missed by 0.4 eV per atom on average, and a compound carries its elements' errors in proportion.", "The states at the Fermi level are averaged over about 0.1 eV.", "The formation energy is relative to bcc V, fcc Rh, fcc Pd (ferromagnetic in r²SCAN, unlike the real metal; the moments lower that metal by about 10 meV per Pd atom) and fcc Cu.", "Our list of phases has no other structure of this formula, so none was compared.", "r²SCAN can give a metal moments that are too large, or that the real one lacks, and can choose the wrong order."], "structure": {"cell": {"a": 3.097, "c": 5.627}, "sites": [["V", "1a", 0, 0, 0], ["Rh", "1b", 0.5, 0.5, 0.2236], ["Pd", "1b", 0.5, 0.5, 0.7256], ["Cu", "1a", 0, 0, 0.4791]], "relaxed_in": "r²SCAN", "before_relaxation": {"source": "a calculated one from the Alexandria database", "space_group": "P4mm", "cell": {"a": 3.127, "c": 5.678}, "sites": [["V", "1a", 0, 0, 0], ["Rh", "1b", 0.5, 0.5, 0.226], ["Pd", "1b", 0.5, 0.5, 0.7296], ["Cu", "1a", 0, 0, 0.482]]}}, "values": {"formation_energy_eV_per_atom": -0.236, "energy_above_hull_meV_per_atom": 57, "cohesive_energy_eV_per_atom": 4.76, "band_gap_eV": 0.0, "states_at_fermi_level_per_eV_per_atom": 0.34, "unenhanced_sommerfeld_coefficient_mJ_per_K2_per_mol_of_atoms": 0.81, "density_g_per_cm3": 9.97, "volume_Å3_per_atom": 13.49, "magnetic_order": "antiferromagnetic", "kind_of_order_is_decided_in_this_method": true, "net_moment_μB_per_formula_unit": 0.0, "dimensions_of_bonding": 3, "is_polar": true, "nearest_neighbours_Å": {"V–Rh": 2.53, "Pd–Cu": 2.59}, "neighbours": {"V": "4 Rh at 2.53 Å, 4 Pd at 2.68 Å, 2 Cu at 2.70 and 2.93 Å and 4 V at 3.10 Å", "Rh": "4 V at 2.53 Å, 4 Cu at 2.62 Å, 2 Pd at 2.80 and 2.82 Å and 4 Rh at 3.10 Å", "Pd": "4 Cu at 2.59 Å, 4 V at 2.68 Å, 2 Rh at 2.80 and 2.82 Å and 4 Pd at 3.10 Å", "Cu": "4 Pd at 2.59 Å, 4 Rh at 2.62 Å and 2 V at 2.70 and 2.93 Å"}, "shortest_distances_of_other_pairs_Å": {"Cu–Cu": 3.1}, "lowest_mixture_of_other_formulas": [{"formula": "PdCu3", "space_group": "P4/mmm", "share_of_atoms": 0.333, "formation_energy_eV_per_atom": -0.102, "structure_is_from": "the Materials Project"}, {"formula": "VPd2", "space_group": "Immm", "share_of_atoms": 0.25, "formation_energy_eV_per_atom": -0.314, "structure_is_from": "the Materials Project"}, {"formula": "VRh", "space_group": "Cmmm", "share_of_atoms": 0.25, "formation_energy_eV_per_atom": -0.442, "structure_is_from": "the Materials Project"}, {"formula": "VRh3", "space_group": "P6_3/mmc", "share_of_atoms": 0.167, "formation_energy_eV_per_atom": -0.424, "structure_is_from": "the Materials Project"}], "energy_above_that_mixture_meV_per_atom": 57}, "notes_on_the_results": {"notes": ["The VRh₃ in the mixture lies 9 meV per atom below a measured form, which is in space group Pm-3m (COD 1523066)."]}, "run_times": {"relaxation_and_ground_state": ["The learned potential PET-OMat, first guess at the structure, which DFT may not use (4 atoms): 10 s on 4 vCPUs (AMD EPYC).", "r²SCAN single point, 12 runs: from 9 s (4 atoms, 192 k-points, spin-polarised) to 51 s (8 atoms, 768 k-points, spin-polarised) on 4 vCPUs, summing to 4.7 min.", "r²SCAN single point, 2 runs (spin-polarised): 20 s (8 atoms, 1,936 k-points) and 31 s (16 atoms, 250 k-points, light settings) on 16 vCPUs (AMD EPYC).", "r²SCAN relaxation (4 atoms, 720 k-points, spin-polarised, 6 steps): 21 s on 4 vCPUs (AMD EPYC).", "r²SCAN relaxation, 2 runs (spin-polarised): 18 s (8 atoms, 360 k-points, 6 steps) and 27 s (4 atoms, 3,872 k-points, 5 steps) on 16 vCPUs (AMD EPYC).", "r²SCAN single point with band energies (8 atoms, 1,936 k-points, bands at 196 k-points, spin-polarised): 27 s on 16 vCPUs (AMD EPYC).", "Together these used 54 vCPU-minutes."]}}